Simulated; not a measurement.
{"material": "amorphous Ta₇₃La₂₇ oxide", "nominal_atomic_percent": {"La": 8.36, "O": 69.04, "Ta": 22.6}, "how_its_cells_were_made": "The learned potential PET-MAD-S 1.6 cooled 6 melts of about 98 atoms (starting temperature 4300 to 4500 K) at 94 to 99 K/ps, with its pressure corrected to DFT's, to 45% of their starting temperature, and then to 300 K in a few ps. VASP, in r²SCAN+rVV10 without spin, then relaxed each glass's atoms and volume at 0 K. Springs kept the hot anions from pairing. So fast a quench leaves more disorder than a real glass has, and the composition may really crystallise or unmix.", "cell": "Number 4 of 6. One cell's values scatter about the glass's.", "atoms_in_the_cell": {"La": 8, "O": 67, "Ta": 22}, "structure": {"method": "A learned potential's quench, last relaxed in r²SCAN+rVV10 by our DFT code.", "cubic_cell_side_angstrom": 11.325, "positions_angstrom": {"La": [[10.85, 7.01, 7.83], [9.42, 1.31, 4.39], [7.25, 6.56, 7.97], [9.97, 2.75, 11.06], [2.53, 0.99, 6.78], [6.19, 10.63, 4.47], [5.47, 8.79, 11.04], [4.66, 3.61, 9.03]], "O": [[7.19, 1.46, 5.01], [11.23, 4.41, 0.57], [11.06, 1.7, 2.72], [8.25, 10.97, 3.05], [10.54, 6.91, 1.36], [1.65, 3.22, 5.05], [7.6, 7.2, 0.09], [5.96, 3.49, 0.76], [3.36, 7.96, 10.1], [9.68, 3.26, 5.87], [8.63, 10.8, 9.11], [9.14, 6.6, 9.55], [10.66, 1.39, 9.16], [10.91, 5.26, 3.49], [1.18, 5.17, 8.51], [5.52, 8.4, 8.75], [4.55, 4.16, 4.9], [8.35, 4.42, 0.65], [2.02, 0.03, 2.16], [2.16, 6.04, 3.19], [9.07, 9.1, 0.92], [0.88, 0.0, 5.32], [10.39, 8.98, 10.06], [3.24, 1.37, 9.18], [2.11, 6.41, 0.79], [0.04, 5.3, 6.08], [9.14, 3.5, 8.9], [6.17, 3.21, 7.09], [6.43, 5.13, 9.8], [1.04, 1.77, 0.24], [8.68, 3.78, 3.7], [3.48, 2.06, 0.5], [1.13, 10.87, 10.11], [3.11, 3.32, 7.32], [2.06, 7.43, 8.16], [3.97, 4.49, 2.23], [8.34, 1.85, 1.58], [4.57, 1.2, 5.64], [9.88, 0.21, 0.09], [8.72, 8.47, 7.49], [6.07, 2.84, 3.25], [4.96, 0.58, 2.24], [8.98, 5.81, 6.62], [6.83, 5.44, 2.37], [3.24, 5.01, 10.09], [4.79, 5.7, 7.56], [6.7, 10.36, 6.73], [6.77, 10.61, 0.46], [6.39, 6.39, 5.57], [0.52, 2.66, 7.31], [5.07, 6.42, 0.68], [0.32, 8.22, 5.82], [3.96, 10.09, 3.96], [8.67, 6.49, 4.15], [6.73, 8.54, 3.32], [3.16, 10.22, 7.85], [0.26, 6.86, 10.31], [1.49, 3.82, 2.39], [9.12, 0.92, 6.94], [3.75, 10.67, 0.06], [4.67, 6.65, 3.71], [4.08, 7.99, 6.28], [9.36, 10.24, 5.43], [10.95, 10.24, 7.78], [2.63, 5.5, 5.65], [3.85, 8.54, 1.73], [3.17, 2.31, 3.22]], "Ta": [[9.73, 7.55, 11.08], [6.77, 5.52, 0.24], [11.16, 9.94, 5.96], [10.54, 10.85, 9.73], [2.1, 6.46, 9.95], [5.74, 2.6, 5.44], [8.41, 10.8, 1.21], [3.67, 10.51, 2.22], [8.41, 10.3, 7.3], [4.61, 2.64, 1.88], [6.88, 6.79, 3.75], [7.61, 3.45, 2.22], [2.75, 4.26, 3.96], [1.52, 4.27, 6.9], [4.44, 6.2, 5.84], [1.4, 1.92, 2.09], [9.74, 5.06, 5.04], [0.49, 5.58, 1.85], [3.68, 6.62, 2.01], [3.68, 8.51, 8.11], [2.56, 0.64, 10.69], [9.94, 2.46, 7.65]]}}, "density": {"method": "The volume that VASP's r²SCAN+rVV10 gave after the learned potential's quench.", "known_error": "It was 4% from the measured density (root mean square) in 45 oxide glasses and dense films.", "g_per_cm3": 7.05}, "thermal_conductivity": {"method": "Calculated by the harmonic theory of Allen and Feldman, in r²SCAN+rVV10 without spin, by our plane-wave PAW DFT code. That relaxed the cell's atoms again at its volume, to 0.003 eV/Å, and found its force constants by perturbation theory, at 500 eV and Γ. They were interpolated to 4×4×4 wavevectors, with the long-ranged forces of the Born charges. A mode's diffusivity sums its couplings to the others by the heat flux, and we gave that sum's delta function a Gaussian's standard deviation of 1 meV, which is four spacings of the lower half of the modes. The modes have Bose–Einstein statistics, and the structure is frozen at every temperature. Anharmonicity, the long free paths of sound waves, any electrons' heat and a film's interfaces are left out.", "known_error": "It usually reads low, and it failed its check on films. For about 55 bulk oxide glasses at room temperature, it gave a median 0.8 of the measured value, and 0.65 to 1.1 for eight in ten. About a quarter of those were measured as diffusivities, which we multiplied by our own heat capacities. For 19 oxide and nitride films the median was 0.8 too, but that range was 0.5 to 1.6, and it predicted the changes between one laboratory's films no better than assuming none. In–Zn and In–Ga–Zn oxides read 0.45 to 0.75, and no oxide of Hf or Zr could be checked. Other temperatures are nearly unchecked, and the cold values can be much lower still, as Si₃N₄'s was at 100 K.", "at_300_k_w_per_m_k": 0.605, "along_x_y_and_z_at_300_k_w_per_m_k": [0.604, 0.624, 0.586], "by_temperature_w_per_m_k": {"100 K": 0.331, "150 K": 0.434, "200 K": 0.509, "250 K": 0.564, "300 K": 0.605, "400 K": 0.658, "500 K": 0.689, "600 K": 0.708}}, "dielectric_response": {"method": "Perturbation theory in r²SCAN+rVV10 by our DFT code, on a shifted 2×2×2 mesh, with the ions' part from the harmonic modes at Γ. One soft mode can dominate that part in a cell.", "known_error": "These weren't themselves checked against measurements. In 356 oxide cells both constants were a median 2% above those of a method in VASP, whose static constant erred by about 25% against measured oxides. That one was 1.6 to 1.8 times too high for five of nine films with much La or Zr, and only 0.4 to 0.6 of the four highest measured constants, those of Nb₂O₅, SrTa₂O₆, LaLuO₃ and a bismuth borate.", "electronic_dielectric_constant": 4.0, "static_dielectric_constant": 16.7, "mean_born_charges_e": {"La": 4.44, "O": -2.37, "Ta": 5.61}}, "run_times": ["r²SCAN+rVV10 relaxation, perturbation theory with a field and Allen–Feldman sums in our DFT code (97 atoms): 652 s on 16 vCPUs (AMD EPYC)."]}